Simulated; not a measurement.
{"formula": "Tb2Ti2O5S2", "space_group": "I4/mmm", "property": "point defect", "of": {"defect": "Zr on Tb's site"}, "method": {"name": "r²SCAN supercell at one k-point, searched from several starting structures in PBEsol, corrected for its size, and set against HSE06's band edges", "program": "VASP 6.6.1, with our DFT code for the band edges and the permittivity, and pydefect 0.10.1 for the correction"}, "notes": ["Charges from +1 to −1 were calculated, in a supercell of 99 atoms whose images lie 11.3 Å apart. There, at one mean-value k-point, away from Γ, VASP relaxed ten defect structures with PBEsol, and then, with r²SCAN, the best at each charge that the defect held. A relaxation stops, often at its first step in the second functional, once it is predicted to gain under 4 meV more in the first or 8 meV in the second, and that gain is counted. One that runs out of steps may have up to 50 meV left. The size correction (after Kumagai and Oba) uses a static permittivity of 24 to 42 by axis.", "Aligned by the mean electrostatic potential, HSE06's valence-band top lies 0.34 eV below r²SCAN's, and its conduction-band bottom 0.47 eV above r²SCAN's, whose gap is 1.08 eV with the supercell's settings. The 4f electrons of Tb are held in the core, so any band edge, level or trapping that they would bring is left out. Unless it is said below, a deep level stays put while those edges move, so its depth changes by that edge's shift.", "The competing phases have Tb only as trivalent, so a real phase with another valence could raise the defect's least cost.", "Only the nearest neighbours are listed, so longer bonds may be left out.", "The remaining notes are on the crystal's structure and ground state.", "Tb is calculated as trivalent, with its 4f electrons held in the core, so their moment and levels are left out. Its PAW file is pslibrary's, regenerated with an added f projector that was set by agreement with VASP.", "Tb's filled 4f level can really lie above the anions' bands, and narrow the gap greatly."], "caution": "Some of these results are doubtful; see the notes after them.", "structure": {"cell": {"a": 3.778, "c": 22.951}, "sites": [["Tb", "4e", 0, 0, 0.3339], ["Ti", "4e", 0, 0, 0.0783], ["O", "2a", 0, 0, 0], ["O", "8g", 0, 0.5, 0.099], ["S", "4e", 0, 0, 0.2046]], "relaxed_in": "r²SCAN", "starting_structure": "a measured one from the Crystallography Open Database"}, "values": {"host_band_gap_eV": 1.89, "stable_charges": [1, 0], "transition_levels": [{"charges": "+1/0", "above_valence_band_eV": 1.89, "below_conduction_band_eV": 0.01, "kind": "shallow donor"}], "formation_energy_with_fermi_level_at_valence_band_top_eV": {"+1": -1.28, "0": 0.6}, "formation_energy_with_fermi_level_in_mid_gap_eV": -0.34, "growth_for_these_energies": {"favours_the_defect": "most", "chemical_potentials_from_elements_at_0_K_eV": {"Zr": -3.35, "Tb": -4.4}, "in_equilibrium_with": ["solid TiO₂ from the Materials Project", "solid ZrO₂ from the Materials Project", "solid Ti₃S₄ (structure by analogy)"]}}, "ground_state": {"method": "r²SCAN", "program": "our DFT code", "energy_above_hull_meV_per_atom": 0, "magnetic_order_without_4f_moments": "none"}, "notes_on_the_results": {"notes": ["The level (+1/0) is shallow: no deeper state of its electron was found by a search that began in PBEsol, and a hydrogen-like model with a calculated band mass of 0.88 free-electron masses binds it by under 0.01 eV.", "At a charge of +1, it has 4 O at 2.30 Å and 5 S at 2.74 to 2.92 Å, where Tb had 4 O at 2.44 Å and 5 S at 2.81 to 2.97 Å.", "Where Zr has a partly filled d or f shell, its levels are less sure, since r²SCAN misplaces such a shell. At a charge of −1 the extra electrons spread widely from each of the search's usual starting structures that settled in PBEsol, whose conduction band lies too low. So four distorted starting structures were relaxed again at a k-point where that band lies 0.49 eV higher. None gave a settled structure with those electrons localised in the gap. A DX centre isn't ruled out.", "O₂ is taken as no richer than at 1000 K and 1 bar, and all else is at 0 K. With the Fermi level less than 1.28 eV above the valence-band top its energy is below zero, so it would form until it had pushed the Fermi level back.", "The remaining notes are on the crystal's structure and ground state.", "At its size, the gap in r²SCAN is typically 20 to 40% too narrow, by our tests, and can be under half the real one."], "on_the_method": {"known_error": "Twenty donors' levels were 0.15 eV from measured ones on average, but the seven deeper than 0.1 eV were 0.4 off and the worst 1.4; formation energies were 0.5 eV off for Schottky and Frenkel pairs, nearly all in halides, and a like calculation of neutral oxygen vacancies was 0.8 eV off."}}, "run_times": {"this_property": ["Our DFT code, r²SCAN single point (11 atoms, 72 k-points): 11 s on 4 vCPUs (AMD EPYC).", "Our DFT code, HSE06 single point with band energies (11 atoms, 147 k-points, bands at 1 k-point): 84 s on 16 vCPUs (AMD EPYC).", "Our DFT code, r²SCAN single point with band energies (11 atoms, 144 k-points, bands at 4 k-points): 11 s on 4 vCPUs (AMD EPYC).", "Our DFT code, r²SCAN DFPT Γ-point phonons, permittivity and Born charges with their ground state (11 atoms, 128 k-points, 512-point k-mesh for the field's response in a reduced basis, 1,536-point k-mesh for the sum of the electric susceptibility): 8.1 min on 16 vCPUs (AMD EPYC).", "pydefect, finite-size charge corrections, 10 runs: 2 to 3 s each on 4 vCPUs (AMD EPYC), summing to 29 s.", "Its runs, timed or not, include those on the perfect crystal, and any on an element, but not those behind its hull of competing phases."]}}